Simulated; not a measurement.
{"formula": "TlPb2LaBr8", "space_group": "P2/m", "property": "refractive index and optical absorption", "method": {"name": "r²SCAN+rVV10 by independent particles, moved to HSE06's gap, without excitons, local fields, phonons or spin–orbit coupling", "program": "dft", "known_error": "In our tests on 54 crystals with direct gaps over 1.2 eV, it missed the refractive index measured below the gap by 3% on average, while Abbe numbers were about a quarter too high, and absorption near the edge was often only half the measured."}, "notes": ["If p, d or f levels of Tl and Pb form a band edge, spin–orbit coupling mixes them, which can brighten a weak or forbidden transition, though not one that parity forbids, and can shrink the spread between polarisations. r²SCAN+rVV10 misplaces the f levels of La, so the transitions from or to them are unreliable.", "The onsets share the error of HSE06's gap. In our tests on ten halides of Tl or Pb, HSE06 without spin–orbit coupling missed the measured gap by 0.3 eV on average, either way.", "If this is a halide perovskite, its gap with the coupling is far too narrow: in our tests by 0.5 eV with germanium, and in static cubic cells by 1.1 to 2.1 with tin and 1.5 with lead.", "Coordinates of k are in the reciprocal axes of the conventional cell.", "The remaining notes are on the crystal's structure and ground state.", "Without spin–orbit coupling, the gap in r²SCAN+rVV10 of a halide of Tl or Pb is typically about 10% too narrow.", "With spin–orbit coupling a gap in r²SCAN+rVV10 is usually too narrow, so it needn't be nearer the real one than the gap without."], "caution": "Some of these results are doubtful; see the notes after them.", "values": {"refractive_index_at_long_wavelengths": 2.05, "electronic_permittivity": 4.21, "refractive_index_at_589_nm": 2.14, "refractive_index_at_589_nm_by_polarisation": {"at 24° from c": 2.11, "at 25° from a": 2.14, "along b": 2.17}, "birefringence_at_long_wavelengths": 0.055, "birefringence_at_589_nm": 0.057, "abbe_number": 16, "onset_of_direct_absorption_at_1_per_μm_eV": 3.84, "onset_above_band_gap_eV": 0.39, "onset_of_direct_absorption_at_10_per_μm_eV": 4.27, "direct_absorption_at_589_nm_per_μm": 0, "efficiency_of_an_ideal_solar_cell_0.5_μm_thick_by_direct_absorption_percent": 0.2}, "structure": {"cell": {"a": 6.872, "b": 9.162, "c": 7.136, "beta": 90.55}, "sites": [["Tl", "1a", 0, 0, 0], ["Pb", "2l", 0.5, 0.2446, 0.5], ["La", "1b", 0, 0.5, 0], ["Br", "2m", 0.2554, 0, 0.6245], ["Br", "2n", 0.2378, 0.5, 0.6543], ["Br", "4o", 0.2599, 0.2719, 0.1451]], "relaxed_in": "r²SCAN+rVV10", "starting_structure": "a calculated one from the Alexandria database"}, "ground_state": {"method": "r²SCAN+rVV10", "program": "dft", "energy_above_hull_meV_per_atom": 91, "magnetic_order": "none"}, "notes_on_the_results": {"notes": ["Every transition is moved up by 0.44 eV, which makes the least direct gap 3.82 eV, as in HSE06. The band gap in HSE06 is 3.45 eV, and without phonons nothing is absorbed between the two.", "The transition across r²SCAN+rVV10's least direct gap, at a point near k = (0.14, 0.5, −0.09), is weak: its Kane energy 2|p|²/m is 0.14 eV, as a mean over polarisations. That is summed over the 3 transitions within about 0.03 eV of the lowest. The first transition at that point whose mean Kane energy is 1 eV or more lies 1.17 eV higher.", "Some polarisation reaches 1 per μm at 3.82 eV, and at 4.13 eV all of them do, a spread of 0.31 eV. The first polarisation lies at 40° from a and the last along b, 90° apart.", "Up to 11 eV, the mean ε₂, smoothed by 0.1 eV, has a peak of 7.8 at 6.1 eV.", "Spin–orbit coupling, which is left out, narrows the least direct gap by 0.63 eV, and may move the onsets by as much. A solar cell's efficiency could be far from this one."]}, "run_times": {"this_property": ["HSE06 single point with band energies (12 atoms, 24 k-points, bands at 7 k-points): 28 s on 16 vCPUs (Intel Xeon).", "r²SCAN+rVV10 single point with independent-particle optics (12 atoms, 36 k-points, 18-point k-mesh for the optics, 142 bands, k·p interpolation between the k-points): 2.7 min on 4 vCPUs (Intel Xeon).", "r²SCAN+rVV10 single point with independent-particle optics (12 atoms, 36 k-points, 1 k-point for the optics, 43 empty bands): 80 s on 4 vCPUs (Intel Xeon).", "Together these used 23 vCPU-minutes."]}}